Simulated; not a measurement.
{"formula": "La3Sc5O12", "space_group": "Ia-3d", "property": "orbital make-up of the electronic states", "method": {"name": "r²SCAN, with Löwdin's projections of the states", "program": "our DFT code", "known_error": "In our tests on 61 crystals, our DFT code and VASP agreed within 0.05 eV on a centre and 1 point on a share nine times in ten, but another choice of orbitals often changes a share by 10 to 60% of itself, and typically moves a centre by 0.1 eV, or by 0.3 for an early metal's d and 0.7 for a metal's p."}, "notes": ["Our DFT code projects the states on free atoms' orbitals, made orthogonal by Löwdin's method, and our own script averages over energy, so counts and shares are approximate.", "A shell's centre is the mean energy of the middle 80% of its filled states, over all its element's atoms, and its marks are the means around their 10% and 90% points. Its count includes its share of the bonds, so a formally empty shell has one too.", "What a shell has below the lowest energy that is counted, as in the 2s bands of N, O and F, is left out, so its count can be short.", "Energies are from the valence-band top, and states are counted down to −12 eV. A shell may have gaps between its marks, so its centre is a mean and needn't be a level. Weight in a distant band can pull a mark far out, and the centre too.", "The shares of the highest filled and the lowest empty state are means over any states that are degenerate with them. Those within 0.3 eV can differ, since a flatter band nearby can outweigh that state.", "The rest of the states lies in shells that aren't named, such as most elements' outer s, or in no orbital, as between the atoms. Most metals' empty p shells aren't projected on, so their neighbours' counts and shares take in part of that weight.", "The d shells of La and Sc are wide enough to take in part of the neighbours' states, so their weight in the filled states can be too high.", "The f shell of La is empty in the free atom, so its count is mixed in from other states, and its weight in the filled states depends much on the projection.", "The remaining notes are on the crystal's structure and ground state.", "The gap in r²SCAN is typically 20 to 30% too narrow, by our tests."], "values": {"filled_shells": {"La 5d": {"electrons_per_atom": 1.1, "centre_eV": -1.97, "lower_mark_eV": -2.8, "upper_mark_eV": -0.8}, "La 4f": {"electrons_per_atom": 0.2, "centre_eV": -1.02, "lower_mark_eV": -2.2, "upper_mark_eV": -0.3}, "Sc 3d": {"electrons_per_atom": 1.2, "centre_eV": -1.79, "lower_mark_eV": -2.6, "upper_mark_eV": -0.8}, "O 2p": {"electrons_per_atom": 4.9, "centre_eV": -1.39, "lower_mark_eV": -2.5, "upper_mark_eV": -0.4}}, "shares_within_0.3_eV_of_the_valence_band_top_percent": {"O 2p": 92, "Sc 3d": 2, "La 4f": 1, "La 5d": 1, "the rest": 4}, "shares_within_0.3_eV_of_the_conduction_band_bottom_percent": {"La 5d": 58, "Sc 3d": 32, "O 2p": 4, "La 4f": 2, "the rest": 4}, "shares_of_the_highest_filled_state_percent": {"O 2p": 91, "Sc 3d": 4, "La 5d": 1, "La 4f": 1, "the rest": 5}, "shares_of_the_lowest_empty_state_percent": {"La 5d": 60, "Sc 3d": 33, "O 2p": 3, "the rest": 4}}, "structure": {"cell": {"a": 13.16}, "sites": [["La", "24c", 0.125, 0, 0.25], ["Sc", "16a", 0, 0, 0], ["Sc", "24d", 0.375, 0, 0.25], ["O", "96h", 0.0269, 0.0541, 0.6503]], "relaxed_in": "r²SCAN", "starting_structure": "a calculated one from the Alexandria database"}, "ground_state": {"method": "r²SCAN", "program": "our DFT code", "energy_above_hull_meV_per_atom": 81, "magnetic_order": "none"}, "run_times": {"this_property": ["Our DFT code, r²SCAN single point with density of states (80 atoms, 3×3×3 k-mesh, 6×6×6 k-mesh for the density of states): 2.9 min on 16 vCPUs (AMD EPYC)."]}}